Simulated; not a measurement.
{"formula": "AuGeTe", "space_group": "P1", "property": "Bader charges", "method": {"name": "r²SCAN+rVV10, with Bader's analysis of the density", "program": "our DFT code", "known_error": "In our tests on over 100 crystals, our DFT code's and VASP's mean charges of an element differed by 0.01 e in the median, and by about 0.3 e at most, in perchlorates, where our DFT code's match a calculation with all the electrons."}, "notes": ["Sites are numbered by element in the order of the structure's list, and are given only where an element's atoms differ by 0.05 e or more.", "A Bader charge is not an oxidation state: in a salt it's usually smaller, and in an alloy it also counts how the atoms share the space.", "Our own script averages the atoms' charges, and gives any maximum of the density on a bond between two like atoms of a non-metal or metalloid to those atoms.", "Electrons between the atoms, as in an electride, count as an atom's unless the density has a maximum there.", "The values leave out spin–orbit coupling."], "caution": "The crystal's structure or ground state is in some doubt; see the notes after the results.", "structure": {"cell": {"a": 4.436, "b": 5.6, "c": 6.716, "alpha": 103.23, "beta": 93.09, "gamma": 98.3}, "sites": [["Au", "1a", 0, 0, 0], ["Au", "1a", 0.3563, 0.3625, 0.5356], ["Ge", "1a", 0.0511, 0.4147, 0.2321], ["Ge", "1a", 0.6743, 0.6727, 0.3868], ["Te", "1a", 0.4065, 0.697, 0.0201], ["Te", "1a", 0.8259, 0.1169, 0.6435]], "relaxed_in": "r²SCAN+rVV10", "starting_structure": "a calculated one from the Alexandria database"}, "values": {"mean_charges_e": {"Au": -0.34, "Ge": 0.4, "Te": -0.06}, "charges_of_unlike_sites_e": {"Au1": -0.3, "Au2": -0.38, "Ge1": 0.46, "Ge2": 0.35, "Te1": -0.12, "Te2": -0.01}, "mean_basin_volumes_Å3": {"Au": 27.6, "Ge": 19.8, "Te": 32.6}}, "ground_state": {"method": "r²SCAN+rVV10", "program": "our DFT code", "energy_above_hull_meV_per_atom": 115, "magnetic_order": "none"}, "notes_on_the_results": {"notes": ["The remaining notes are on the crystal's structure and ground state.", "Another structure of this formula, one from Alexandria in space group Pmn2_1, lies 77 meV per atom below the crystal.", "The ground state's bands, in r²SCAN+rVV10, touch or overlap only slightly, and that functional can close a real gap."]}, "run_times": {"this_property": ["Our DFT code, r²SCAN+rVV10 single point with Bader charges (6 atoms, 594 k-points): 37 s on 16 vCPUs (Intel Xeon)."]}}